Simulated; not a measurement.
{"formula": "PdAg8Au3", "space_group": "P2/m", "property": "optical response and colour of a metal", "method": {"name": "r²SCAN", "program": "dft", "known_error": "In our tests on 21 metals, its reflectance near 633 nm missed the measured one by 4 percentage points in the median, but by 19 to 28 in copper, TiN and AuAl₂, and in an earlier test by 38 in VN."}, "notes": ["The spectrum is that of independent particles, without local fields or spin–orbit coupling. The free electrons' damping isn't calculated, but taken as 0.1 eV. The transitions between bands are smeared by 0.1 eV, and their lifetimes, which would smooth peaks and dips, are left out.", "A reflectance is a flat surface's at normal incidence, and the colour is that of its mirror reflection in daylight. They and ε are means over polarisations. The film is free-standing and has that mean ε, and the sunlight is AM1.5G. The sphere is far smaller than the wavelength, and a value for a range is a mean over photon energy.", "r²SCAN puts the filled d bands of Ag and Au too high, so any transitions from them begin too low, in a true metal by some tenths of an eV.", "The lowest plasmon is taken as the first energy at which ε₁ rises through zero with an ε₂ under 2, or under 5 if that zero is sharp."], "values": {"unscreened_plasma_energy_of_free_electrons_eV": 7.26, "least_unscreened_plasma_energy_over_polarisations_eV": 6.85, "polarisation_of_plasmon_and_onset": "none, as they are those of the mean ε", "lowest_plasmon_eV": null, "interband_onset_eV": null, "reflectance_percent": {"450 nm": 54, "550 nm": 74, "633 nm": 81, "650 nm": 82}, "permittivity_at_633_nm": {"ε1": -13, "ε2": 6.0}, "interband_ε2": {"0.5 eV": 112, "0.75 eV": 34, "1 eV": 13, "1.25 eV": 6.7, "1.5 eV": 5.0, "2 eV": 5.3, "3 eV": 5.0, "5 eV": 4.4}, "plasmonic_quality_−ε1/ε2_at_633_nm": 2.2, "colour_CIELAB": {"L*": 89, "a*": -2, "b*": 16, "C*": 16}, "sunlight_absorbed_by_an_opaque_piece_percent": 19, "daylight_through_a_10_nm_film_percent": 48, "width_of_hyperbolic_range_eV": 0.0, "absorption_of_a_small_sphere_in_water_um2_per_um3": {"400 to 700 nm": 36, "700 to 1350 nm": 1.6}, "mean_interband_ε2_from_800_to_2500_nm": 25}, "structure": {"cell": {"a": 5.021, "b": 5.771, "c": 7.075, "beta": 90.63}, "sites": [["Pd", "1a", 0, 0, 0], ["Ag", "2j", 0.5, 0.2473, 0], ["Ag", "2m", 0.3315, 0, 0.332], ["Ag", "4o", 0.1657, 0.2474, 0.6692], ["Au", "1b", 0, 0.5, 0], ["Au", "2n", 0.3332, 0.5, 0.3352]], "relaxed_in": "r²SCAN", "starting_structure": "a calculated one from the Alexandria database"}, "ground_state": {"method": "r²SCAN", "program": "dft", "energy_above_hull_meV_per_atom": 7, "magnetic_order": "none"}, "notes_on_the_results": {"notes": ["The free electrons' plasma energy is 7.26 eV (7.6 at 16° from a, 7.3 at 15° from c and 6.8 along b). The mean ε₁ first rises through zero at 6.56 eV, but with an ε₂ of 2.8 that is too damped to count as a plasmon. With such a loss a zero counts only if its width is under a fifth of its energy, and this one's width is more than that energy. The mean ε has no plasmon up to 24 eV.", "Up to 8 eV, the mean ε₂ of the transitions between bands has a local peak of 5.9 at 3.3 eV. It is already over 1 at 0.3 eV, the lowest energy that is looked at, so no onset is given.", "At 633 nm, depending on the polarisation, the reflectance runs from 79 to 84%, a contrast of 5 points.", "Between 0.5 and 5 eV, a small sphere of it in water absorbs with its most prominent peak at 2.76 eV, where its cross-section for each volume is 68 μm² per μm³ and ε is −3.4 + 4.1i for the polarisation that absorbs most. By 5 eV that cross-section has risen further, to 91. The sphere's plasmon needs ε₁ near −3.5 and a small ε₂.", "From 6.50 eV to 6.65 eV, ε₁ is negative for one polarisation and positive for another. But to count as hyperbolic it has to be larger in size than ε₂ in both, and no such range is 0.05 eV wide. Within that stretch it comes nearest at 6.57 eV, where ε is −0.04 + 2.8i along b and 0.04 + 2.9i along a."]}, "run_times": {"this_property": ["r²SCAN single point with independent-particle optics (12 atoms, 280 k-points, 140-point k-mesh for the optics, 182 bands, k·p interpolation between the k-points): 66 s on 16 vCPUs (AMD EPYC)."]}}